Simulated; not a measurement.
{"formula": "Ce6PuCoSn2", "space_group": "Fm-3m", "property": "orbital make-up of the electronic states", "method": {"name": "r²SCAN, with Löwdin's projections of the states", "program": "our DFT code", "known_error": "In our tests on 61 crystals, our DFT code and VASP agreed within 0.05 eV on a centre and 1 point on a share nine times in ten, but another choice of orbitals often changes a share by 10 to 60% of itself, and typically moves a centre by 0.1 eV, or by 0.3 for an early metal's d and 0.7 for a metal's p."}, "notes": ["Our DFT code projects the states on free atoms' orbitals, made orthogonal by Löwdin's method, and our own script averages over energy, so counts and shares are approximate.", "A shell's centre is the mean energy of the middle 80% of its filled states, over all its element's atoms, and its marks are the means around their 10% and 90% points. Its count includes its share of the bonds, so a formally empty shell has one too.", "Energies are from the Fermi level, and states are counted down to −12 eV, or −17 for Ce 5d, Pu 6d, Sn 5s and Sn 5p. A shell may have gaps between its marks, so its centre is a mean and needn't be a level. Weight in a distant band can pull a mark far out, and the centre too.", "In reality the 5f states of Pu are much changed by spin–orbit coupling and by correlation, which are left out, so their figures are only a rough guide.", "Densities of states are of both spins, and are converged to about 5%, except beside narrow peaks and in dips. Those at the Fermi level are averaged over about 0.1 eV, so beside a steep edge they take in its tail.", "The rest of the states lies in shells that aren't named, such as most elements' outer s, or in no orbital, as between the atoms. Most metals' empty p shells aren't projected on, so their neighbours' counts and shares take in part of that weight.", "The d shells of Ce and Pu are wide enough to take in part of the neighbours' states, so their weight in the filled states and at the Fermi level can be too high.", "These states are calculated without spin–orbit coupling, which would split Ce 4f and Sn 5p.", "The remaining notes are on the crystal's structure and ground state.", "r²SCAN leaves the 4f electron of trivalent Ce at the Fermi level, which can make an insulator a metal. A partly filled 4f shell has several states in r²SCAN, and a calculation can end in one that is up to 0.1 eV per atom above the lowest. r²SCAN puts the magnetic metals Cr, Fe and Co too low in energy beside many of their compounds, so one that has been made can seem unstable, most of all where that element is among its competing phases.", "DFT can miss strong correlation in the 5f bands of plutonium, so the real states at the Fermi level may be quite different."], "caution": "The crystal's structure or ground state is in some doubt; see the notes after the results.", "values": {"filled_shells": {"Ce 5d": {"electrons_per_atom": 2.4, "centre_eV": -1.73, "lower_mark_eV": -4.1, "upper_mark_eV": -0.5}, "Ce 4f": {"electrons_per_atom": 1.1, "centre_eV": -0.75, "lower_mark_eV": -1.9, "upper_mark_eV": -0.1}, "Pu 6d": {"electrons_per_atom": 2.1, "centre_eV": -2.01, "lower_mark_eV": -3.0, "upper_mark_eV": -0.8}, "Pu 5f": {"electrons_per_atom": 6.0, "centre_eV": -0.72, "lower_mark_eV": -1.5, "upper_mark_eV": -0.4}, "Co 3d": {"electrons_per_atom": 7.8, "centre_eV": -2.11, "lower_mark_eV": -2.8, "upper_mark_eV": -1.4}, "Sn 5s": {"electrons_per_atom": 1.4, "centre_eV": -6.76, "lower_mark_eV": -7.0, "upper_mark_eV": -6.2}, "Sn 5p": {"electrons_per_atom": 2.8, "centre_eV": -1.4, "lower_mark_eV": -2.4, "upper_mark_eV": -0.5}}, "states_at_the_fermi_level_per_eV_per_atom": 0.57, "mean_states_per_eV_per_atom_in_ranges_from_the_fermi_level": {"−1.5 to 0 eV": 1.5, "−0.3 to 0 eV": 0.99, "0 to 0.3 eV": 0.78, "0 to 1.5 eV": 4.47}, "shares_at_the_fermi_level_percent": {"Ce 4f": 54, "Ce 5d": 25, "Pu 5f": 7, "Sn 5p": 4, "Pu 6d": 2, "Co 3d": 1, "the rest": 8}, "states_at_the_fermi_level_per_eV_per_atom_of_its_element": {"Ce 5d": 0.24, "Ce 4f": 0.51, "Pu 6d": 0.11, "Pu 5f": 0.4, "Co 3d": 0.029, "Sn 5s": 0.009, "Sn 5p": 0.1}}, "structure": {"cell": {"a": 10.163}, "sites": [["Ce", "24e", 0.242, 0, 0], ["Pu", "4a", 0, 0, 0], ["Co", "4b", 0.5, 0.5, 0.5], ["Sn", "8c", 0.25, 0.25, 0.25]], "relaxed_in": "r²SCAN", "starting_structure": "a calculated one from the Alexandria database"}, "ground_state": {"method": "r²SCAN", "program": "our DFT code", "energy_above_hull_meV_per_atom": 5, "magnetic_order": "antiferromagnetic"}, "notes_on_the_results": {"notes": ["Within 1.5 eV of the Fermi level the density of states, per eV and atom and averaged over about 0.1 eV, is highest (8.70) at +0.95 eV. It stays above half of that from +0.68 to +1.43 eV. Within 1.5 eV of the Fermi level it is lowest (0.51) at +0.05 eV.", "The remaining notes are on the crystal's structure and ground state.", "DFT often gives a metal weak moments that the real one lacks, so this one's may not be real."]}, "run_times": {"this_property": ["Our DFT code, r²SCAN single point with density of states (20 atoms, 6×6×6 k-mesh, 11×11×11 k-mesh for the density of states, spin-polarised): 2.4 min on 16 vCPUs (AMD EPYC)."]}}